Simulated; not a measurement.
{"formula": "Tl3PS4", "space_group": "Pnma", "property": "relaxed structure and ground state", "method": {"name": "HSEsol", "program": "dft", "in_general": "The crystal is relaxed with density functional theory in a plane-wave PAW code, using HSEsol, a hybrid of PBEsol with a quarter of exact exchange at short range, with spin. DFT starts from a learned potential's guess (PET-MAD or PET-OMat) where that lies near the starting structure, and from the starting structure too where the guess goes far. A few collinear magnetic orders are tried wherever a moment survives, and the relaxation keeps the starting symmetry unless such an order lowers it. All this is at 0 K, for perfectly ordered crystals, without zero-point energy, spin–orbit coupling, a Hubbard U or long-range dispersion forces. Here r²SCAN relaxes each crystal first and searches its magnetic orders. HSEsol then relaxes it again on a coarser k-mesh, and its energy is corrected to the usual mesh by the change that r²SCAN shows between the two. In HSE06, where we tested it, that leaves an error of about 2 meV per atom in an insulator, and up to 20 in a metal. Where both functionals give a crystal no moments and a gap of over 0.15 eV, and r²SCAN shows that the coarser mesh displaces its structure, that is corrected in the same way.", "caveats": ["Spin–orbit coupling, which is left out, may narrow this gap. In our tests on 202 insulators with thallium, pooled over methods from PBE and r²SCAN to hybrids and G₀W₀, it took 0.15 eV off the gap in the median, and up to 1.0.", "HSEsol keeps HSE06's screening length, which HSE06's authors chose partly by its agreement with 13 solids' measured band gaps, and this crystal may have been among them."]}, "structure": {"cell": {"a": 8.768, "b": 10.758, "c": 8.985}, "sites": [["Tl", "4c", 0.1086, 0.25, 0.1125], ["Tl", "8d", 0.0615, 0.5505, 0.303], ["P", "4c", 0.2219, 0.25, 0.5289], ["S", "4c", 0.0081, 0.25, 0.4411], ["S", "4c", 0.1991, 0.25, 0.7569], ["S", "8d", 0.1613, 0.595, 0.9671]], "relaxed_in": "HSEsol", "starting_structure": "a measured one from the Crystallography Open Database", "before_relaxation": {"space_group": "Pnma", "cell": {"a": 8.733, "b": 10.849, "c": 8.959}, "sites": [["Tl", "4c", 0.1219, 0.25, 0.1115], ["Tl", "8d", 0.0551, 0.5488, 0.3029], ["P", "4c", 0.224, 0.25, 0.527], ["S", "4c", 0.011, 0.25, 0.438], ["S", "4c", 0.202, 0.25, 0.755], ["S", "8d", 0.16, 0.5964, 0.965]]}}, "values": {"volume_Å3_per_atom": 26.48, "density_g_per_cm3": 6.05, "formation_energy_eV_per_atom": -0.454, "band_gap_eV": 2.64, "least_direct_gap_eV": 2.64, "magnetic_order": "none"}, "measured": ["Measured at an unlisted temperature: a = 8.733 Å, b = 10.849 Å and c = 8.959 Å (Bulletin de la Societe Chimique de France, page 429, 1981; COD 1530880). The relaxed volume is 0.1% smaller. In the measured cell, the relaxed fractional coordinates put every atom within 0.12 Å of its measured place."], "notes_on_the_results": {"notes": ["Relaxed Tl₃PS₄: space group Pnma, 32 atoms in the primitive cell, 26.48 Å³ per atom, 6.05 g/cm³", "Neighbours: Tl1 has 5 S at 2.98 to 3.54 Å and 2 Tl at 3.68 Å [2 more S at 3.96 Å]. Tl2 has 7 S at 3.03 to 3.49 Å and 1 Tl at 3.68 Å [1 more S at 4.10 Å]. P has 4 S (3 at 2.03 and 1 at 2.06 Å). S1 has 1 P at 2.03 Å and 6 Tl at 3.08 to 3.54 Å. S2 has 1 P at 2.06 Å and 5 Tl (2 at 3.03, 2 at 3.18 and 1 at 3.29 Å). S3 has 1 P at 2.03 Å and 4 Tl at 2.98 to 3.49 Å. The shortest Tl–P distance is 3.61 Å.", "Formation energy: −0.454 eV per atom, from hcp Tl (space group P6_3/mmc), black P (space group Cmce; measured enthalpies usually start from red P or else from white P, which lies higher) and orthorhombic S₈ (space group Fddd).", "Magnetism: no moments.", "r²SCAN had relaxed the crystal to 27.74 Å³ per atom.", "Band gap (HSEsol): 2.64 eV, direct, at a point near k = (0, 0, 0.17). The valence bands are as high at Γ, to within 0.01 eV. The conduction bands are as low at a point near k = (0, 0.22, 0), to within 0.01 eV. Spin–orbit coupling, which is left out, may narrow this gap. In our tests on 202 insulators with thallium, pooled over methods from PBE and r²SCAN to hybrids and G₀W₀, it took 0.15 eV off the gap in the median, and up to 1.0. On this structure r²SCAN's gap is 2.33 eV, and its least direct gap is 2.36 eV. Here k is in the reciprocal axes of the conventional cell."]}, "run_times": {"this_calculation": ["The learned potential PET-MAD, first guess at the structure, which DFT may not use (32 atoms): 10 s on 4 vCPUs (Intel Xeon).", "r²SCAN single point, 2 runs (32 atoms): 10 s (54 k-points) and 19 s (3×3×3 k-mesh, spin-polarised) on 16 vCPUs (AMD EPYC).", "r²SCAN single point (32 atoms, 8 k-points): 16 s on 4 vCPUs (AMD EPYC).", "r²SCAN relaxation, 2 runs (32 atoms): 25 s (54 k-points, 2 steps) and 26 s (3×3×3 k-mesh, 7 steps) on 16 vCPUs (AMD EPYC).", "HSEsol relaxation (32 atoms, 8 k-points, 6 steps): 17 min on 32 vCPUs (Intel Xeon).", "r²SCAN single point with band energies, 3 runs (32 atoms, 3×3×3 k-mesh): from 7 s (bands at 7 k-points) to 30 s (bands at 48 k-points) on 16 vCPUs (AMD EPYC), summing to 45 s.", "HSEsol single point with band energies (32 atoms, 8 k-points, bands at 3 k-points): 2.7 min on 32 vCPUs (AMD EPYC).", "Together these used 11 vCPU-hours."]}}